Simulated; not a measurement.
{"formula": "Y3Co4Ni2", "space_group": "P-6m2", "property": "relaxed structure and formation energy", "method": {"name": "r²SCAN", "program": "dft", "known_error": "On magnetic metals in our tests, it missed measured formation enthalpies by 0.08 eV per atom and volumes by 2% on average. Its competing phases and elements may have used any of our builds. Put on one zero, their energies agreed within 0.13 meV per atom in nine of ten, but about one magnetic run in fifty ended in another state."}, "notes": ["A learned potential took the relaxation's first steps, and DFT finished it. No distortion of lower symmetry was looked for, except any that an order of spins or orbitals brings, so the crystal may be unstable against one.", "The hull is built from a list of measured and predicted phases of these elements, in the same method. Most of those were relaxed by a learned potential and then loosely by DFT, which in a few left the potential's cell as it was.", "In our tests the cohesive energies of 22 transition metals missed by 0.4 eV per atom on average, and a compound carries its elements' errors in proportion.", "The states at the Fermi level are averaged over about 0.1 eV.", "A label such as Y1 counts that element's sites, in the structure's order.", "The formation energy is relative to hcp Y (ferromagnetic in r²SCAN, unlike the real metal; the moments lower that metal by about 40 meV per Y atom), ferromagnetic fcc Co (lower in r²SCAN than its usual form) and ferromagnetic fcc Ni.", "Our list of phases has no other structure of this formula, so none was compared.", "r²SCAN puts the magnetic metals Cr, Fe and Co too low in energy beside many of their compounds, so one that has been made can seem unstable, most of all where that element is among its competing phases. In our tests, the formation energies of CoSb, Co₂P, Zr₂Co, HfCo₂, FeGe, FeSi and Cr₃Si lay about 0.1 to 0.2 eV per atom above measured ones, but those of Pt's alloys with Cr or Fe (CrPt₃, FePt, FePt₃ and Fe₃Pt) lay about as far below.", "r²SCAN can give a metal moments that are too large, or that the real one lacks, and can choose the wrong order."], "values": {"formation_energy_eV_per_atom": -0.156, "energy_above_hull_meV_per_atom": 75, "cohesive_energy_eV_per_atom": 4.66, "band_gap_eV": 0.0, "states_at_fermi_level_per_eV_per_atom": 0.67, "unenhanced_sommerfeld_coefficient_mJ_per_K2_per_mol_of_atoms": 1.59, "density_g_per_cm3": 6.55, "volume_Å3_per_atom": 17.47, "magnetic_order": "ferrimagnetic", "kind_of_order_is_decided_in_this_method": true, "net_moment_μB_per_formula_unit": 1.63, "dimensions_of_bonding": 3, "is_polar": false, "nearest_neighbours_Å": {"Co–Co": 2.26, "Co–Ni": 2.26, "Ni–Ni": 2.26, "Y–Ni": 2.97, "Y–Co": 3.0}, "neighbours": {"Y1 and Y2": "9 Co at 3.00 to 3.02 Å and 3 Ni at 3.01 to 3.02 Å", "Y3": "6 Ni at 2.97 Å and 6 Co (3 at 3.01 and 3 at 3.02 Å)", "Co1, Co2, Co4 and Co5": "3 Co at 2.26 Å and 6 Y at 3.00 to 3.02 Å", "Co3": "3 Ni at 2.26 Å and 6 Y (3 at 3.01 and 3 at 3.02 Å)", "Ni1 and Ni2": "3 Ni at 2.26 Å and 6 Y at 2.97 Å", "Ni3": "3 Co at 2.26 Å and 6 Y (3 at 3.01 and 3 at 3.02 Å)"}, "shortest_distances_of_other_pairs_Å": {"Y–Y": 3.86}, "lowest_mixture_of_other_formulas": [{"formula": "Y3Co8", "space_group": "Im-3m", "share_of_atoms": 0.611, "formation_energy_eV_per_atom": -0.14, "structure_is_by_analogy": true}, {"formula": "YNi", "space_group": "Pnma", "share_of_atoms": 0.235, "formation_energy_eV_per_atom": -0.374, "structure_is_from": "the Materials Project"}, {"formula": "Y15Ni32", "space_group": "F-43m", "share_of_atoms": 0.154, "formation_energy_eV_per_atom": -0.371, "structure_is_from": "the Materials Project"}], "energy_above_that_mixture_meV_per_atom": 75}, "structure": {"cell": {"a": 3.911, "c": 23.748}, "sites": [["Y", "2g", 0, 0, 0.0834], ["Y", "2g", 0, 0, 0.2514], ["Y", "2g", 0, 0, 0.4188], ["Co", "1c", "1/3", "2/3", 0], ["Co", "1e", "2/3", "1/3", 0], ["Co", "2h", "1/3", "2/3", 0.1672], ["Co", "2h", "1/3", "2/3", 0.3344], ["Co", "2i", "2/3", "1/3", 0.335], ["Ni", "1d", "1/3", "2/3", 0.5], ["Ni", "1f", "2/3", "1/3", 0.5], ["Ni", "2i", "2/3", "1/3", 0.1672]], "relaxed_in": "r²SCAN", "before_relaxation": {"source": "a calculated one from the Alexandria database", "space_group": "P-6m2", "cell": {"a": 3.895, "c": 23.655}, "sites": [["Y", "2g", 0, 0, 0.085], ["Y", "2g", 0, 0, 0.2488], ["Y", "2g", 0, 0, 0.4165], ["Co", "1c", "1/3", "2/3", 0], ["Co", "1e", "2/3", "1/3", 0], ["Co", "2h", "1/3", "2/3", 0.167], ["Co", "2h", "1/3", "2/3", 0.3339], ["Co", "2i", "2/3", "1/3", 0.3341], ["Ni", "1d", "1/3", "2/3", 0.5], ["Ni", "1f", "2/3", "1/3", 0.5], ["Ni", "2i", "2/3", "1/3", 0.1671]]}}, "run_times": {"relaxation_and_ground_state": ["The learned potential PET-OMat, first guess at the structure, which DFT may not use (18 atoms): 7 s on 4 vCPUs (Intel Xeon).", "r²SCAN single point, 2 runs (18 atoms): 36 s (162 k-points, light settings) and 53 s (36 k-points, spin-polarised) on 4 vCPUs (Intel Xeon).", "r²SCAN single point, 80 runs (spin-polarised): from 15 s (18 atoms, 162 k-points, light settings) to 3.3 min (36 atoms, 100 k-points, light settings) on 16 vCPUs, summing to 52 min.", "r²SCAN relaxation, 3 runs (18 atoms, 200 k-points, spin-polarised): from 50 s (5 steps) to 72 s (6 steps) on 16 vCPUs (Intel Xeon), summing to 3.0 min.", "r²SCAN single point with band energies (18 atoms, 507 k-points, bands at 90 k-points, spin-polarised): 1.9 min on 16 vCPUs (Intel Xeon).", "Together these used 15 vCPU-hours."]}}